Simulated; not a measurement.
{"formula": "Ba2Ac2Te5", "space_group": "Cmce", "property": "Bader charges", "method": {"name": "r²SCAN+rVV10, with Bader's analysis of the density", "program": "our DFT code", "known_error": "In our tests on over 100 crystals, our DFT code's and VASP's mean charges of an element differed by 0.01 e in the median, and by about 0.3 e at most, in perchlorates, where our DFT code's match a calculation with all the electrons."}, "notes": ["A Bader charge is not an oxidation state: in a salt it's usually smaller, and in an alloy it also counts how the atoms share the space.", "Our own script averages the atoms' charges, and gives any maximum of the density on a bond between two like atoms of a non-metal or metalloid to those atoms.", "The values leave out spin–orbit coupling.", "The remaining notes are on the crystal's structure and ground state.", "The gap in r²SCAN+rVV10 is typically 20 to 30% too narrow, by our tests.", "With spin–orbit coupling a gap in r²SCAN+rVV10 is usually too narrow, so it needn't be nearer the real one than the gap without."], "caution": "The crystal's structure or ground state is in some doubt; see the notes after the results.", "values": {"mean_charges_e": {"Ba": 1.41, "Ac": 1.88, "Te": -1.32}, "mean_basin_volumes_Å3": {"Ba": 29.6, "Ac": 26.5, "Te": 46.6}}, "structure": {"cell": {"a": 16.943, "b": 9.017, "c": 9.043}, "sites": [["Ba", "8d", 0.199, 0, 0], ["Ac", "8f", 0, 0.156, 0.3433], ["Te", "4a", 0, 0, 0], ["Te", "16g", 0.1311, 0.1532, 0.6514]], "relaxed_in": "r²SCAN+rVV10", "starting_structure": "a calculated one from the Alexandria database"}, "ground_state": {"method": "r²SCAN+rVV10", "program": "our DFT code", "energy_above_hull_meV_per_atom": 0, "magnetic_order": "none"}, "notes_on_the_results": {"notes": ["The remaining notes are on the crystal's structure and ground state.", "The ground state's band edges weren't searched for again with spin–orbit coupling, so its gap with that may be too wide."]}, "run_times": {"this_property": ["Our DFT code, r²SCAN+rVV10 single point with Bader charges (18 atoms, 72 k-points): 48 s on 16 vCPUs (Intel Xeon)."]}}